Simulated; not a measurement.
{"formula": "Ir2Ga", "space_group": "Cmc2_1", "property": "plasma frequency and Fermi velocity", "method": {"name": "r²SCAN", "program": "The DFT code and BoltzTraP2 26.3.1", "known_error": "In our tests on 28 metals, its plasma frequencies missed the measured ones by 13% in the median and were mostly too high, most of all in the magnets Fe and FeSn, at 1.7 and 2.6 times the measured."}, "notes": ["BoltzTraP2 interpolated the bands from 1008 irreducible k-points. The sums over the Fermi surface are at 300 K, without spin–orbit coupling. The plasma frequency is Drude's, unscreened. All electrons are taken to have one mean free path λ, which isn't calculated. Correlations that make electrons heavier are left out."], "caution": "The crystal's structure or ground state is in some doubt; see the notes after the results.", "values": {"plasma_frequency_eV": 4.14, "rms_fermi_velocity_1e5_m_per_s": 3.33, "resistivity_times_mean_free_path_1e-16_ohm_m2": 12.2, "lowest_plasma_frequency_eV": 3.2, "highest_plasma_frequency_eV": 5.5, "resistivity_times_mean_free_path_along_best_axis_1e-16_ohm_m2": 8.19, "resistivity_times_mean_free_path_along_worst_axis_1e-16_ohm_m2": 17.4}, "structure": {"cell": {"a": 2.812, "b": 12.971, "c": 4.652}, "sites": [["Ir", "4a", 0, 0.0762, 0], ["Ir", "4a", 0, 0.2578, 0.2974], ["Ga", "4a", 0, 0.4111, 0.9682]], "relaxed_in": "r²SCAN", "starting_structure": "a calculated one from the Alexandria database"}, "ground_state": {"method": "r²SCAN", "program": "dft", "energy_above_hull_meV_per_atom": 46, "magnetic_order": "none"}, "notes_on_the_results": {"notes": ["The plasma frequency is 5.50 eV along a, 3.30 along c and 3.20 along b, with a root mean square of 4.14. On their own k-mesh, these sums have 0.84 states per eV and atom at the Fermi level.", "The resistivity times λ is 8.19 × 10⁻¹⁶ Ω m² along a, 14.9 along c and 17.4 along b, with a harmonic mean of 12.2.", "The remaining notes are on the crystal's structure and ground state.", "Another structure of this formula, one from Alexandria in space group P2/m, lies 14 meV per atom below the crystal."]}, "run_times": {"this_property": ["r²SCAN single point with band energies, 3 runs (6 atoms, 480 k-points): from 14 s (bands at 156 k-points) to 52 s (bands at 320 k-points) on 4 vCPUs, summing to 1.8 min.", "r²SCAN single point with band energies, 2 runs (6 atoms, 480 k-points): 11 s (bands at 429 k-points) and 31 s (bands at 1,008 k-points) on 16 vCPUs (Intel Xeon).", "BoltzTraP2, band interpolation and Boltzmann transport, 3 runs (6 atoms, 6 bands): from 6 s (429 irreducible k-points) to 9 s (1,008 irreducible k-points) on 4 vCPUs (AMD EPYC), summing to 23 s.", "Together these used 20 vCPU-minutes."]}}